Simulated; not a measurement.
{"formula": "Y6SnSe3S2", "space_group": "C2/m", "property": "plasma frequency and Fermi velocity", "method": {"name": "r²SCAN", "program": "The DFT code and BoltzTraP2 26.3.1", "known_error": "In our tests on 28 metals, its plasma frequencies missed the measured ones by 13% in the median and were mostly too high, most of all in the magnets Fe and FeSn, at 1.7 and 2.6 times the measured."}, "notes": ["BoltzTraP2 interpolated the bands from 11827 irreducible k-points. The sums over the Fermi surface are at 300 K, without spin–orbit coupling. The plasma frequency is Drude's, unscreened. All electrons are taken to have one mean free path λ, which isn't calculated. Correlations that make electrons heavier are left out."], "values": {"plasma_frequency_eV": 3.0, "rms_fermi_velocity_1e5_m_per_s": 4.96, "resistivity_times_mean_free_path_1e-16_ohm_m2": 29.2, "lowest_plasma_frequency_eV": 2.5, "highest_plasma_frequency_eV": 3.73, "resistivity_times_mean_free_path_along_best_axis_1e-16_ohm_m2": 19.6, "resistivity_times_mean_free_path_along_worst_axis_1e-16_ohm_m2": 40.0}, "structure": {"cell": {"a": 17.868, "b": 4.07, "c": 8.208, "beta": 103.81}, "sites": [["Y", "4i", 0.1698, 0, 0.1039], ["Y", "4i", 0.1735, 0, 0.5725], ["Y", "4i", 0.4941, 0, 0.741], ["Sn", "2a", 0, 0, 0], ["Se", "2c", 0, 0, 0.5], ["Se", "4i", 0.3348, 0, 0.1683], ["S", "4i", 0.3321, 0, 0.6625]], "relaxed_in": "r²SCAN", "starting_structure": "a calculated one from the Alexandria database"}, "ground_state": {"method": "r²SCAN", "program": "dft", "energy_above_hull_meV_per_atom": 44, "magnetic_order": "none"}, "notes_on_the_results": {"notes": ["The plasma frequency is 3.73 eV along b, 2.60 at 30° from the normal to the ab plane and 2.50 at 8° from [10−1], with a root mean square of 3.00. On their own k-mesh, these sums have 0.34 states per eV and atom at the Fermi level.", "The resistivity times λ is 19.6 × 10⁻¹⁶ Ω m² along b, 37.0 at 10° from [101] and 40.0 at 23° from c, with a harmonic mean of 29.2."]}, "run_times": {"this_property": ["r²SCAN single point with band energies, 18 runs (12 atoms, 160 k-points): from 14 s (bands at 85 k-points) to 71 s (bands at 1,971 k-points) on 16 vCPUs (AMD EPYC), summing to 13 min.", "BoltzTraP2, band interpolation and Boltzmann transport, 4 runs (12 atoms, 5 bands): from 4 s (85 irreducible k-points) to 13 s (1,453 irreducible k-points) on 4 vCPUs (Intel Xeon), summing to 31 s.", "BoltzTraP2, band interpolation and Boltzmann transport, 2 runs (12 atoms, 5 bands): 35 s (3,979 irreducible k-points) and 17 min (11,827 irreducible k-points) on 32 vCPUs.", "Together these used 13 vCPU-hours."]}}